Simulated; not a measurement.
{"formula": "Ti5Te6Se2", "space_group": "C2/m", "property": "band gap", "method": {"name": "HSE06, without phonons or spin–orbit coupling", "program": "dft", "known_error": "In our tests on 44 magnetic insulators of 3d metals, HSE06 missed the measured gap, mostly an edge of absorption, by 0.7 eV on average, and was usually too wide."}, "notes": ["Whether the gap is direct is judged in the zone of the magnetic cell, which is twice as large as the crystal's primitive cell and folds its bands.", "Spin–orbit coupling, which is left out, may narrow or close this gap.", "In our tests on 257 tellurides, it took 0.2 eV off the gap in the median, and up to 0.6.", "HSE06 can hold up moments and open a false gap in a compound that is really a metal, as many with one d electron or a mixed valence are.", "HSE06 with spin–orbit coupling isn't set up here for magnets.", "The remaining notes are on the crystal's structure and ground state.", "Without a U, r²SCAN+rVV10 can turn an insulating sulfide or selenide with moments into a metal, as r²SCAN did GaV₄S₈ in our tests, though most such metals had no gap in HSE06 either.", "r²SCAN+rVV10 can give a metal moments that are too large, or that the real one lacks, and can choose the wrong order."], "caution": "Some of these results are doubtful; see the notes after them.", "values": {"band_gap_eV": 0.09, "gap_type": "direct", "least_direct_gap_eV": 0.09, "band_gap_with_spin_orbit_eV": null, "sizes_of_the_largest_moments_within_atomic_spheres_μB": {"Ti": 0.82}}, "structure": {"cell": {"a": 12.59, "b": 7.749, "c": 8.997, "beta": 132.54}, "sites": [["Ti", "2a", 0, 0, 0], ["Ti", "4h", 0, 0.2962, 0.5], ["Ti", "4i", 0.2619, 0, 0.0338], ["Te", "4i", 0.0297, 0, 0.3326], ["Te", "8j", 0.2047, 0.2584, 0.178], ["Se", "4i", 0.4642, 0, 0.6788]], "relaxed_in": "r²SCAN+rVV10", "starting_structure": "a calculated one, made by putting other elements into a structure from the Materials Project or the Crystallography Open Database and relaxing it with the learned potential PET-OMat"}, "ground_state": {"method": "r²SCAN+rVV10", "program": "dft", "energy_above_hull_meV_per_atom": 6, "band_gap_eV": 0.0, "band_gap_with_spin_orbit_eV": 0.0, "magnetic_order": "antiferromagnetic"}, "notes_on_the_results": {"notes": ["HSE06's state is the lower of two that were found with the d or f orbitals filled differently, by 7 meV per atom.", "The moments change markedly in HSE06: one on Ti is 0.82 μB, against 0.00 μB in r²SCAN+rVV10.", "HSE06's run for the gap ends with other moments than the ground state's: the moment on one Ti goes from 0.00 to 0.82 μB."]}, "run_times": {"this_property": ["HSE06 single point with band energies, 4 runs (26 atoms, 24 k-points, spin-polarised): from 2.9 min (bands at 5 k-points) to 13 min (bands at 8 k-points) on 32 vCPUs (AMD EPYC), summing to 35 min.", "PBEsol+U single point, 6 runs (26 atoms, 4 k-points, spin-polarised): 29 to 98 s each on 4 vCPUs (AMD EPYC), summing to 5.8 min.", "PBEsol+U search for the lowest filling of the orbitals (26 atoms, 4 k-points, spin-polarised, light settings): 17 min on 16 vCPUs (AMD EPYC).", "Together these used 24 vCPU-hours."]}}